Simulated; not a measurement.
{"formula": "Ba3Pd2Sn4", "space_group": "C2/m", "property": "relaxed structure and formation energy", "method": {"name": "r²SCAN", "program": "dft", "known_error": "On alloys and other crystals with few anions or none in our tests, it missed measured formation enthalpies by 0.05 eV per atom and volumes by 1.5% on average. Its competing phases and elements may have used any of our builds. Put on one zero, their energies agreed within 0.13 meV per atom in nine of ten, but about one magnetic run in fifty ended in another state."}, "notes": ["A learned potential took the relaxation's first steps, and DFT finished it. No distortion of lower symmetry was looked for, except any that an order of spins or orbitals brings, so the crystal may be unstable against one.", "The values with spin–orbit coupling rest on a further run, with no atom moved. All the others leave it out.", "The hull is built from a list of measured and predicted phases of these elements, in the same method. Most of those were relaxed by a learned potential and then loosely by DFT, which in a few left the potential's cell as it was.", "In our tests the cohesive energies of 22 transition metals missed by 0.4 eV per atom on average, and a compound carries its elements' errors in proportion.", "The states at the Fermi level are averaged over about 0.1 eV.", "A label such as Ba1 counts that element's sites, in the structure's order.", "The formation energy is relative to bcc Ba, fcc Pd (ferromagnetic in r²SCAN, unlike the real metal; the moments lower that metal by about 10 meV per Pd atom) and grey Sn.", "Our list of phases has no other structure of this formula, so none was compared.", "r²SCAN puts grey tin, the reference for Sn, about 0.1 eV per atom too far below white tin, the metal (against the real difference in Mehl et al., arXiv:2010.07168). So a metal's formation energy can be about 0.1 eV too high for each Sn atom, as our fit to measured intermetallics also finds, with a wide scatter. That changes its energy above the hull only where elemental Sn is a competing phase."], "values": {"formation_energy_eV_per_atom": -0.747, "energy_above_hull_meV_per_atom": 50, "cohesive_energy_eV_per_atom": 3.79, "band_gap_eV": 0.0, "states_at_fermi_level_per_eV_per_atom": 0.51, "unenhanced_sommerfeld_coefficient_mJ_per_K2_per_mol_of_atoms": 1.2, "density_g_per_cm3": 6.26, "volume_Å3_per_atom": 32.43, "magnetic_order": "none", "formation_energy_with_spin_orbit_eV_per_atom": -0.748, "band_gap_with_spin_orbit_eV": 0.0, "states_at_fermi_level_with_spin_orbit_per_eV_per_atom": 0.5, "dimensions_of_bonding": 3, "is_polar": false, "nearest_neighbours_Å": {"Pd–Sn": 2.64, "Ba–Sn": 3.61}, "neighbours": {"Ba1": "8 Sn (2 at 3.63, 4 at 3.74 and 2 at 3.81 Å) and 4 Pd at 3.68 Å", "Ba2": "8 Sn at 3.61 to 4.03 Å and 4 Pd (1 at 3.66, 2 at 3.72 and 1 at 3.79 Å)", "Pd": "3 Sn (2 at 2.64 and 1 at 2.65 Å) and 6 Ba at 3.66 to 3.79 Å", "Sn1": "2 Pd at 2.64 Å, 1 Sn at 2.89 Å and 6 Ba (1 at 3.63, 2 at 3.69 and 3 at 3.74 Å)", "Sn2": "1 Pd at 2.65 Å, 2 Sn at 2.86 Å and 6 Ba at 3.61 to 4.03 Å"}, "lowest_mixture_of_other_formulas": [{"formula": "BaPdSn2", "space_group": "Cmcm", "share_of_atoms": 0.444, "formation_energy_eV_per_atom": -0.748, "structure_is_by_analogy": true}, {"formula": "BaPdSn", "space_group": "P2_1/c", "share_of_atoms": 0.333, "formation_energy_eV_per_atom": -0.83, "structure_is_from": "OQMD"}, {"formula": "BaSn", "space_group": "Cmcm", "share_of_atoms": 0.222, "formation_energy_eV_per_atom": -0.846, "structure_is_from": "the Materials Project"}], "energy_above_that_mixture_meV_per_atom": 50}, "structure": {"cell": {"a": 13.191, "b": 4.602, "c": 9.703, "beta": 97.75}, "sites": [["Ba", "2a", 0, 0, 0], ["Ba", "4i", 0.3296, 0, 0.3432], ["Pd", "4i", 0.3933, 0, 0.7224], ["Sn", "4i", 0.0507, 0, 0.377], ["Sn", "4i", 0.2761, 0, 0.9243]], "relaxed_in": "r²SCAN", "before_relaxation": {"source": "a calculated one from the Alexandria database", "space_group": "C2/m", "cell": {"a": 13.185, "b": 4.621, "c": 9.787, "beta": 98.62}, "sites": [["Ba", "2a", 0, 0, 0], ["Ba", "4i", 0.3281, 0, 0.3452], ["Pd", "4i", 0.3933, 0, 0.7238], ["Sn", "4i", 0.0462, 0, 0.3739], ["Sn", "4i", 0.2709, 0, 0.9199]]}}, "notes_on_the_results": {"notes": ["No moments survive from a start with parallel spins."]}, "run_times": {"relaxation_and_ground_state": ["The learned potential PET-MAD, first guess at the structure, which DFT may not use (9 atoms): 13 s on 4 vCPUs (AMD EPYC).", "r²SCAN single point, 2 runs (9 atoms): 10 s (120 k-points, light settings) and 14 s (30 k-points, spin-polarised) on 4 vCPUs (AMD EPYC).", "r²SCAN single point, 2 runs (9 atoms): 9 s (120 k-points, spin-polarised, light settings) and 16 s (384 k-points) on 16 vCPUs (AMD EPYC).", "r²SCAN relaxation (9 atoms, 162 k-points, 6 steps): 11 s on 16 vCPUs (AMD EPYC).", "r²SCAN single point with band energies (9 atoms, 162 k-points, bands at 236 k-points): 16 s on 16 vCPUs (AMD EPYC).", "r²SCAN single point with density of states (9 atoms, 81 k-points, 648-point k-mesh for the density of states): 9 s on 16 vCPUs (AMD EPYC).", "r²SCAN+SOC single point with density of states (9 atoms, 81 k-points, 648-point k-mesh for the density of states): 45 s on 16 vCPUs (AMD EPYC).", "Together these used 31 vCPU-minutes."]}}